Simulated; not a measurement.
{"formula": "NbCrP", "space_group": "Pnma", "property": "surface energy and work function", "of": {"face": "(1 0 0)", "termination": "P, with Cr at 0.55 Å beneath it as cut"}, "method": {"name": "r²SCAN on a slab", "program": "dft", "known_error": "In our r²SCAN tests on four faces of Fe and Ni, work functions were 0.25 to 1.0 eV too low, and Fe's mean surface energy matched measurement; other magnets' are untested."}, "notes": ["Those differ slightly, which adds to the error of any difference between the runs, and can by itself fail a check.", "The slab was started in the crystal's magnetic order, and no other was tried at the face.", "The surface stress is rough: in our test on one face of a metal, it went from 0.8 to 1.9 N/m with the mesh and the thickness.", "The moments are sizes, for each element's outermost atoms, however deep those lie. Each is within a sphere whose radius is about 0.4 of its atom's shortest bond, so a change in that bond at the face changes the value by that alone.", "The cut breaks 23.0 Nb–Cr (2.83 to 2.99 Å), 23.0 Nb–P (2.60 to 2.70 Å), 7.7 Cr–P (2.41 Å) and 7.7 Nb–Nb (3.33 Å) bonds per nm², for the two new faces together.", "The slab is bare and stoichiometric. A learned potential (PET-OMat) chose its cut and starting positions, from which r²SCAN relaxed it. A reconstruction may have been missed, and no other thickness was tried.", "The remaining notes are on the crystal's structure and ground state.", "r²SCAN can give a metal moments that are too large, or that the real one lacks, and can choose the wrong order."], "values": {"surface_energy_J_per_m2": 2.36, "work_function_eV": 4.56, "tensile_surface_stress_averaged_over_directions_N_per_m": 2.6, "outer_atoms_move_out_from_slab_middle_A": {"P": -0.02}, "moment_within_spheres_of_topmost_atoms_μB": {"Cr": 3.03}, "their_moment_within_spheres_in_the_crystal_μB": {"Cr": 1.78}}, "structure": {"cell": {"a": 6.272, "b": 3.529, "c": 7.395}, "sites": [["Nb", "4c", 0.0303, 0.25, 0.1733], ["Cr", "4c", 0.1429, 0.25, 0.5619], ["P", "4c", 0.2693, 0.25, 0.8702]], "relaxed_in": "r²SCAN", "starting_structure": "a calculated one from the Materials Project", "slab": {"atoms": 24, "thickness_A": 12.5, "surface_cell": {"a": 3.53, "b": 7.4, "gamma": 90.0}}}, "ground_state": {"method": "r²SCAN", "program": "dft", "energy_above_hull_meV_per_atom": 0, "magnetic_order": "ferromagnetic"}, "run_times": {"this_property": ["The learned potential PET-OMat, first guess at the structure, which DFT may not use (12 atoms): 9 s on 4 vCPUs (AMD EPYC).", "The learned potential PET-OMat, screening and relaxations of candidate slabs, 3 runs (at most 96 atoms): from 54 s (1 face) to 4.5 min (13 faces) on 16 vCPUs, summing to 6.3 min.", "r²SCAN relaxation in a fixed cell, with its SCF unconverged (60 atoms, 20 k-points, spin-polarised, cell with vacuum, 2 steps): 59 min on 16 vCPUs (AMD EPYC).", "r²SCAN relaxation in a fixed cell (60 atoms, 20 k-points, spin-polarised, cell with vacuum, 7 steps): 1.8 h on 32 vCPUs (AMD EPYC).", "r²SCAN single point, 6 runs (spin-polarised): from 25 s (12 atoms, 1,296 k-points) to 3.0 min (60 atoms, 48 k-points, cell with vacuum) on 16 vCPUs (AMD EPYC), summing to 8.6 min.", "r²SCAN relaxation in a fixed cell, 3 runs (24 atoms, spin-polarised, cell with vacuum, 5 steps): from 62 s to 1.8 min (both of those: 66 k-points) on 16 vCPUs (AMD EPYC), summing to 4.6 min.", "r²SCAN single point (24 atoms, 144 k-points, spin-polarised, cell with vacuum): 2.3 min on 16 vCPUs (AMD EPYC).", "Together these used 78 vCPU-hours.", "These runs were for 4 cuts of its faces together."]}}